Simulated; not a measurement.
{"formula": "MgSc2SnO6", "space_group": "R3", "property": "surface energy and band edges", "of": {"face": "(1 0 -1 7)", "terminations": ["O, with Mg (out of MgScO) at 0.43 Å, O at 0.56 Å and ScSnO at 1.33 Å beneath it as cut", "O, with ScO (out of MgScO) at 0.49 Å and O at 1.27 Å beneath it as cut"]}, "method": {"name": "r²SCAN on a slab", "program": "dft"}, "notes": ["The cut isn't flat, but goes round some atoms.", "The cut breaks 11.3 Sc–O (2.07 to 2.21 Å), 9.7 Mg–O (2.06 to 2.19 Å) and 1.6 Sn–O (2.13 Å) bonds per nm², for the two new faces together.", "The slab's two sides differ, so its energy and stress are their means, and any pair of numbers is in the order of the terminations.", "The slab is bare and stoichiometric. A learned potential (PET-OMat) chose its cut.", "The values leave out spin–orbit coupling.", "The remaining notes are on the crystal's structure and ground state.", "The gap in r²SCAN is typically 20 to 30% too narrow, by our tests."], "caution": "Some of these results are doubtful; see the notes after them.", "structure": {"cell": {"a": 5.295, "c": 14.203}, "sites": [["Mg", "3a", 0, 0, 0], ["Sc", "3a", 0, 0, 0.2128], ["Sc", "3a", 0, 0, 0.7119], ["Sn", "3a", 0, 0, 0.5037], ["O", "9b", 0.0024, 0.704, 0.6043], ["O", "9b", 0.009, 0.3074, 0.1055]], "relaxed_in": "r²SCAN", "starting_structure": "a calculated one from the Alexandria database", "slab": {"atoms": 90, "thickness_A": 16.7, "surface_cell": {"a": 5.29, "b": 12.0, "gamma": 102.7}}}, "values": {"mean_surface_energy_J_per_m2": null, "ionisation_energy_eV": null, "electron_affinity_eV": null}, "ground_state": {"method": "r²SCAN", "program": "dft", "energy_above_hull_meV_per_atom": 41, "magnetic_order": "none"}, "notes_on_the_results": {"notes": ["As cut, the slab has an electric field inside, from a polar cut or from charge that passes between its sides, and it wasn't relaxed. Another termination of this face needn't have one. Such a field tilts a slab's levels, and makes its energy depend on its thickness. So its figures are unreliable, and none is given as a value."], "on_the_method": {"known_error": "None applies, since it gives no value."}}, "run_times": {"this_property": ["The learned potential PET-OMat, first guess at the structure, which DFT may not use (10 atoms): 8 s on 4 vCPUs (Intel Xeon).", "The learned potential PET-OMat, screening and relaxations of candidate slabs, 6 runs (at most 128 atoms): from 1.7 min (1 face) to 8.1 min (14 faces) on 16 vCPUs (AMD EPYC), summing to 20 min.", "r²SCAN single point, 18 runs: from 18 s (50 atoms, 16 k-points, cell with vacuum) to 5.3 min (90 atoms, 55 k-points, cell with vacuum) on 16 vCPUs (Intel Xeon), summing to 28 min.", "r²SCAN single point, 7 runs: from 14 s (10 atoms, 96 k-points) to 49 s (40 atoms, 6 k-points, cell with vacuum) on 4 vCPUs (Intel Xeon), summing to 2.3 min.", "r²SCAN relaxation in a fixed cell, 2 runs (9 k-points, cell with vacuum): 50 s (40 atoms, 8 steps) and 62 s (60 atoms, 6 steps) on 16 vCPUs (Intel Xeon).", "r²SCAN single point with band energies (60 atoms, 12 k-points, bands at 29 k-points, cell with vacuum): 94 s on 16 vCPUs (Intel Xeon).", "r²SCAN single point with band energies (10 atoms, 4×4×4 k-mesh, bands at 1 k-point): 7 s on 4 vCPUs (Intel Xeon).", "HSE06 single point with band energies (10 atoms, 4×4×4 k-mesh, bands at 2 k-points): 17 s on 16 vCPUs (AMD EPYC).", "HSE06 single point (40 atoms, 6 k-points, cell with vacuum): 56 s on 16 vCPUs (AMD EPYC).", "Together these used 14 vCPU-hours.", "These runs were for 7 cuts of its faces together."]}}